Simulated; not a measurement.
{"title": "Diffusion of Si through TiAl₃, by Al vacancies", "series": ["Guests in TiAl₃, on the Al site", "Si in intermetallic compounds, on a host atom's site"], "method": "Plane-wave PAW DFT in our DFT code, in a neutral periodic cell of the ideal crystal, of fixed size, at 0 K, with no zero-point energy or spin–orbit coupling. The learned potential PET-MAD-S 1.6 proposed starting structures, and gives none of the values. r²SCAN relaxed them with quicker settings: a 2×2×2 k-mesh, a smearing of 0.2 eV, coarser grids, larger cores for a host's late metals, and plane waves that fade out around 390 eV. r²SCAN's energies are single points at those structures, on a 6×6×5 mesh (interpolated from a coarser one) with that cutoff at 390 eV and a search for lower electronic and magnetic states, and are extrapolated from a smearing of 0.1 eV to none. PBEsol, RPBE and optB86b-vdW gave single points on the coarse mesh, with spin only where r²SCAN has moments and with those structures stretched to each one's own lattice, and take r²SCAN's correction for the mesh.", "search": "The potential found 18 forms and tried 62 paths between them. r²SCAN then made 15 relaxations, screened the saddles that could matter by single points, and made 10 climbing-image elastic bands, from bent starts. No saddle's vibrations were calculated. The search allows one vacancy, within 5.2 Å of the guest, and at most one host atom on a wrong site, so it leaves out clusters of vacancies. This is diffusion through the perfect lattice, while in a real film grain boundaries are often much faster.", "definitions": "The migration barrier is the highest saddle of the lowest path found on which the guest can travel without end, over the defect's lowest form. The pair has to travel as a whole, so the vacancy must also get round the guest, or leave it and come back. A binding energy is positive where the two attract. The activation energies are the highest saddle over the lone guest on its site, with and without the cost of making the vacancy, and hold at low temperature while few guests are paired. But where a vacancy costs less than the binding energy, most guests on these sites are paired in equilibrium, so the one with equilibrium vacancies counts from the pair, and equals the migration barrier. Clusters aren't allowed for. A guest that prefers another sort of site has to pay that difference too. A removed host atom goes to a reservoir at either of two limits. Each is where the host meets that pure element (hexagonal close-packed Ti; face-centred cubic Al) or, if that comes first, where the other element's vacancies cost nothing. Each method has its own limits, which are named as in r²SCAN. These are outer bounds, which ignore antisites, the host's other compounds and any that the guest would form. A relaxation volume is by how much the defect would swell the crystal at a fixed shape (which the bulk modulus also assumes), and directions are on the conventional cell's three axes.", "known_errors": "Against measurements, the main method's activation energies with equilibrium vacancies, taken at a pure element's chemical potential or midway between the two and not at these records' narrower limits, were 51% off on average (2.25 eV, and at worst 101% too high, for Mo in MoSi₂) for 10 cases in TiC, ZrC, NbC, NiAl, MoSi₂, TiSi₂, CoSi₂ and TiN, and 9 were too high. That misses our mark for the values. The other functionals erred alike. The cell's size and the search's limits explain a part. The rest, which wasn't tested, is probably that real samples are off stoichiometry, and diffuse by clusters of defects or along boundaries. So diffusion in a real film may be many decades faster. The barrier wasn't checked apart from the other terms. In tests, a final mesh 1.6 times as dense moved 9 barriers by 0.01 eV on average (0.4% of their size, and 0.03 eV at most), and 21 vacancies' formation energies by 0.03 eV on average (1.4% of their size, and 0.13 eV at most). Cells of twice the size moved 14 barriers by 0.09 eV on average (3.0% of their size, and 0.39 eV at most), and 12 vacancies' formation energies by 0.07 eV on average (2.3% of their size, and 0.29 eV at most). VASP in our DFT code's place moved 7 barriers by 0.01 eV on average (0.3% of their size, and 0.02 eV at most), and 4 vacancies' formation energies by 0.01 eV on average (0.3% of their size, and 0.02 eV at most). The search can miss a lower path or form. Of 53 routes that a test searched again, twice as hard and with other potentials, 4 ended with a saddle or a resting form over 0.1 eV lower, and 2 with one that much higher, by up to 23% of the barrier. Binding energies are less sure in proportion. The denser mesh moved 7 of them by 0.03 eV on average (9% of their size, and 0.06 eV at most), and the larger cells moved 10 by 0.04 eV (10%, and 0.14 eV at most).", "doubts": ["Some of these results are doubtful; see the notes after them."], "host": {"name": "TiAl₃", "structure": "TiAl₃ type", "space_group": "I4/mmm (139)", "r²SCAN lattice constants, Å": [3.825, 3.825, 8.56], "r²SCAN bulk modulus, GPa": 115, "supercell": "108 sites, at least 11.48 Å from their images", "formation energy, eV per atom": {"r²SCAN": -0.43, "PBEsol": -0.4, "RPBE": -0.39, "optB86b-vdW": -0.4}, "r²SCAN mean Bader charges, e": {"Ti": 0.9, "Al": -0.3}, "r²SCAN chemical potentials, in eV from the pure elements'": {"Ti-rich": {"Ti": 0.0, "Al": -0.58}, "Al-rich": {"Ti": -1.74, "Al": 0.0}}}, "values": {"migration barrier, eV": {"r²SCAN": 1.11, "PBEsol": 0.9, "RPBE": 0.94, "optB86b-vdW": 0.86}, "vacancy's formation energy, eV": {"against pure Al": {"r²SCAN": 2.54, "PBEsol": 2.55, "RPBE": 2.28, "optB86b-vdW": 2.44}, "Ti-rich": {"r²SCAN": 1.97, "PBEsol": 2.02, "RPBE": 1.76, "optB86b-vdW": 1.9}, "Al-rich": {"r²SCAN": 2.54, "PBEsol": 2.55, "RPBE": 2.28, "optB86b-vdW": 2.44}}, "activation energy with equilibrium vacancies, eV": {"Ti-rich": {"r²SCAN": 2.97, "PBEsol": 2.83, "RPBE": 2.62, "optB86b-vdW": 2.67}, "Al-rich": {"r²SCAN": 3.55, "PBEsol": 3.37, "RPBE": 3.14, "optB86b-vdW": 3.21}}, "binding energy of the lowest pair, eV": {"r²SCAN": 0.1, "PBEsol": 0.08, "RPBE": 0.08, "optB86b-vdW": 0.09}, "activation energy at a fixed concentration of vacancies, eV": {"r²SCAN": 1.01, "PBEsol": 0.81, "RPBE": 0.86, "optB86b-vdW": 0.77}, "the path's highest hop that moves the guest": {"in which": "the guest moves 2.73 Å", "its top over the lowest pair, eV": {"r²SCAN": 1.06, "PBEsol": 0.89, "RPBE": 0.91, "optB86b-vdW": 0.84}}, "directions": "That barrier is for travel within the (0 0 1) plane or any equivalent. A vacancy that goes further than 5.2 Å from the guest wasn't tried, and might open more directions at that barrier.", "migration barrier in all three dimensions (an upper bound), eV": {"r²SCAN": 1.33, "PBEsol": 1.18, "RPBE": 1.12, "optB86b-vdW": 1.09}, "agreement": "r²SCAN, PBEsol, RPBE and optB86b-vdW put the migration barrier from 0.86 to 1.11 eV, a spread of 23% of r²SCAN's value."}, "rates": {"about": "Each is log₁₀ of a rate in s⁻¹, as ν exp(−E/kT) with that functional's energy. ν is 4.4 THz, the frequency in a sine-shaped well of the limiting hop's r²SCAN height, length and mass. That leaves out the entropy and the number of equivalent hops, which can add two or more decades, and an error of 0.1 eV is 0.75 decades at 400 °C.", "one pair's passages over the highest saddle": {"100 °C": {"r²SCAN": -2.4, "PBEsol": 0.5, "RPBE": -0.0, "optB86b-vdW": 1.0}, "400 °C": {"r²SCAN": 4.3, "PBEsol": 5.9, "RPBE": 5.6, "optB86b-vdW": 6.2}, "800 °C": {"r²SCAN": 7.4, "PBEsol": 8.4, "RPBE": 8.2, "optB86b-vdW": 8.6}}}, "the lowest form, in r²SCAN": {"form": "The guest is on a site of Al, 0.02 Å from its centre. Empty site: Al (2.9 Å from the guest).", "guest's nearest atoms' distances, Å": {"Al": [2.66, 2.66, 2.68, 2.68, 2.89, 2.9, 2.91], "Ti": [2.8, 2.81, 2.83, 2.84]}, "guest's Bader charge, e": -1.87, "guest's Bader volume, Å³": 25.1, "guest's moment, μB": 0.0, "relaxation volume, Å³": -6.5, "atoms around the guest (x y z from it, Å)": "Al 1.87 1.89 0.01; Al -1.87 1.90 0.01; Al -1.90 -1.90 -0.01; Al 1.90 -1.90 -0.02; Ti -1.87 -0.01 2.09; Ti 1.88 -0.01 2.09; Ti 0.00 -1.87 -2.12; Ti 0.00 1.88 -2.13; Al 0.00 -1.92 2.16; Al -1.93 0.00 -2.17; Al 1.93 0.00 -2.17"}, "the highest saddle, in r²SCAN": {"on a hop in which": "an atom of Al moves 2.65 Å", "that atom's nearest atoms' distances, Å": {"Ti": [2.61, 2.62], "Al": [2.64, 2.64, 2.92, 2.93, 2.93], "Si": [2.96]}, "guest's nearest atoms' distances, Å": {"Al": [2.65, 2.68, 2.72, 2.83, 2.92, 2.95, 2.96, 2.98], "Ti": [2.79, 2.82, 2.86, 2.86]}, "guest's Bader charge, e": -1.71, "guest's Bader volume, Å³": 24.0, "guest's moment, μB": 0.0, "relaxation volume, Å³": -5.2, "atoms around the guest (x y z from it, Å)": "Al -1.89 1.85 -0.01; Al 1.93 -1.85 -0.01; Al 1.93 1.91 -0.01; Ti 0.04 -1.83 -2.11; Ti -1.80 0.06 2.18; Al 0.03 -1.89 2.10; Ti 0.04 1.91 -2.12; Ti 1.93 0.03 2.11; Al 0.06 1.97 2.15; Al 1.98 0.04 -2.18; Al -2.82 -0.92 -0.03; Al -1.89 0.03 -2.31"}, "path": {"about": "Energies here are r²SCAN's with the quicker settings, over form A, which is the lowest with the final ones. These hops can be repeated without end, and each round advances the guest by 1.91 Å along [0 1 0] on average.", "forms": {"A": {"energy, eV": 0.0, "form": "The guest is on a site of Al, 0.02 Å from its centre. Empty site: Al (2.9 Å from the guest)."}, "B": {"energy, eV": 0.39, "form": "The guest is on a site of Al, 0.01 Å from its centre. Empty site: Al (2.7 Å from the guest)."}, "C": {"energy, eV": 0.45, "form": "The guest is on a site of Al, 0.03 Å from its centre. Empty site: Al (3.8 Å from the guest)."}}, "hops": [{"from": "B", "to": "C", "in which": "an atom of Al moves 2.65 Å", "top, eV": 1.15}, {"from": "C", "to": "B", "in which": "an atom of Al moves 2.65 Å", "top, eV": 1.15}, {"from": "B", "to": "B", "in which": "the guest moves 2.73 Å", "top, eV": 1.1}]}, "notes_on_the_results": {"doubts": ["A host atom's hop limits the path, and atoms can take wrong sites well under its top. Cycles with two host atoms on wrong sites weren't tried, so the barrier is an upper bound."]}, "run_times": ["r²SCAN relaxation of the perfect supercell, in our DFT code (108 atoms): 36 s on 16 vCPUs (AMD EPYC).", "r²SCAN single points at the full cutoff, on the fine mesh with a search for lower electronic states, and on the coarse mesh, in our DFT code, 10 runs (107 to 108 atoms): 503 to 811 s each on 16 vCPUs (AMD EPYC).", "single points in PBEsol, RPBE, optB86b-vdW, in our DFT code, 4 runs (107 to 108 atoms): 55 to 525 s each on 8 vCPUs (AMD EPYC).", "relaxations of a reference crystal or molecule in each functional, in our DFT code, 8 runs (2 to 8 atoms): 5 to 43 s each on 8 vCPUs (AMD EPYC).", "a search for forms and paths with the learned potential PET-MAD-S 1.6, which only proposes structures (107 atoms): 964 s on 8 vCPUs (AMD EPYC).", "a stretch of the search for the lowest path, which is many r²SCAN relaxations and elastic bands, in our DFT code (107 atoms): 1,800 s on 16 vCPUs (AMD EPYC).", "a search for single sites' forms with the learned potential PET-MAD-S 1.6, which only proposes structures, 2 runs (107 to 108 atoms): 187 to 367 s each on 4 vCPUs (AMD EPYC, Intel Xeon).", "r²SCAN relaxations of one site, in our DFT code, 2 runs (107 to 108 atoms): 80 to 139 s each on 8 vCPUs (AMD EPYC)."]}